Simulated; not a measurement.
{"material": "amorphous SiO₂/largely crystalline HfO₂ with an oxide layer of 75% Sc and 25% Zr", "family": "dipole layers between amorphous silica and largely crystalline hafnia", "design": {"dopant": "Sc", "codopant": "Zr", "share": 25}, "added_cations_1e14_per_cm2": {"Sc": 5.44, "Zr": 1.81}, "method": "Learned potentials made this structure. NEP89 quenched the two films, and PET-MAD relaxed them, and then, with every mass set to 25 u, melted the middle of the stack at 5000 K, held it at 3200 K for 4.5 ps, cooled it to 1400 K in 9 ps and then to 100 K, and relaxed it. r²SCAN at 500 eV (PAW, Γ point, dipole correction) then relaxed it for up to 12 steps, towards 0.12 eV/Å. Atoms tagged 0 stayed where the potentials put them, and those tagged 2 moved as one body. The undoped stacks' and crystalline oxides' values were calculated beforehand in the DFT code, with the same PAW files. A threshold shift is the vacuum step of a blank, which is the same stack with a layer of HfO₂, less this stack's.", "check_against_measurements": "This method missed its check: for six elements, differences between mean shifts were 0.32 V off, where 0.25 was allowed and predicting no change gives 0.44. That supports a large change's direction, and not its size. The other quantities are unchecked. Measured with Sc alone, in other stacks: −0.05 V for a whole film of its oxide, with fixed charge taken out (Adachi et al., ECS Transactions 11(4), 157, 2007). No measured shift was compared for Zr.", "limits": "There is no silicon channel, gate metal or fixed charge, and the layer was put at the interface by hand. The potentials have no explicit long-range electrostatics. PET-MAD's energies favour large dipoles more than r²SCAN's do, so it probably exaggerates differences between layers. The slab's free faces can set its gap. The melt's height is fixed by an assumed volume for each oxide, which the added thickness mostly repeats.", "note": "This is one small glass. Its step scatters from glass to glass by 0.6 to 1.2 V, depending on the layer, so only the mean of many is a prediction. A state's shares are as the DFT code divides it among the atoms, and another division would give other shares.", "zero_of_the_shifts": "The blank only adds HfO₂ to HfO₂, which should shift nothing, yet its vacuum step lies 0.26 ± 0.05 V from that of the stack with no layer, for an unknown cause. So the zero of these shifts is unsure by about that much, and those from the blank were mostly more negative than the measured ones. This layer's mean shift is negative from the blank and positive from the stack with no layer, so the calculation doesn't show which way it moves a threshold.", "threshold_shift_of_all_cells_V": {"mean": -0.124, "standard_error": 0.065, "cells": 127, "mean_from_the_stack_with_no_layer": 0.14}, "r2SCAN": {"vacuum_step_hafnia_less_silica_eV": -0.856, "slab_gap_eV": 3.797, "highest_filled_state_shares": {"Si": 0.0, "O": 0.96, "Hf": 0.04, "Sc": 0.0, "Zr": 0.0}, "lowest_empty_state_shares": {"Si": 0.0, "O": 0.32, "Hf": 0.29, "Sc": 0.3, "Zr": 0.08}, "threshold_shift_V": -0.617, "largest_force_left_eV_per_angstrom": 0.119, "dopants": {"Sc": {"effective_coordination_number": 4.66, "oxygen_bond_angstrom": 2.046, "share_of_its_oxygens_on_Si": 0.28, "share_of_its_oxygens_on_Hf": 0.72}, "Zr": {"effective_coordination_number": 5.63, "oxygen_bond_angstrom": 2.117, "share_of_its_oxygens_on_Si": 0.2, "share_of_its_oxygens_on_Hf": 0.5}}, "Si_O_Si_bridges": 42, "oxygens_on_one_Si": 12, "O_O_bonds": 0}, "structure_from_the_learned_potentials": {"cell_angstrom": [10.5, 10.5, 29.0], "elements": "Si Si O O O O O Si O O Si O O O Si O O O Si O O Si Si O O O O Si O O O O Si O Si O Si O Si O O O O O Si O Si Si Si O O Si Si O O O O O O Si O O O O O Si O Si Si O Si O O O O Hf O Hf Hf Hf O O O O O O Hf Hf Hf O O O Hf Hf Hf O O O O O Hf O O O O Hf Hf O O Hf O Hf O O O Hf Hf O O O Hf Hf O O Hf O Hf Hf O Hf O Hf O O O O O O O O O O O O Sc O O O O O Sc O O O Zr Sc O Sc O Sc O Zr Sc O O", "tags": "000111010100000011001001000110110001111011011111100000000101101100010110222122122112112112122112112122221111222212121212121111222122111111112222111111111111111111111", "positions_angstrom": [[7.484, 8.54, 6.263], [7.099, 0.85, 6.251], [1.597, 6.34, 5.92], [2.835, 10.084, 12.864], [4.963, 5.441, 11.911], [10.329, 0.672, 13.368], [4.735, 9.194, 8.929], [3.062, 8.792, 11.895], [6.748, 2.186, 5.385], [7.638, 8.44, 10.814], [2.865, 2.581, 6.388], [6.34, 3.605, 7.496], [8.898, 7.745, 6.31], [1.711, 3.65, 5.951], [1.023, 4.974, 6.562], [5.766, 0.5, 7.151], [2.231, 5.125, 12.395], [7.441, 5.582, 12.277], [5.43, 6.338, 6.026], [4.28, 2.982, 5.748], [6.277, 3.076, 11.602], [6.027, 9.98, 8.402], [9.657, 0.68, 8.082], [9.827, 2.542, 11.486], [5.428, 6.012, 7.642], [2.886, 7.628, 7.877], [1.308, 4.886, 8.164], [3.571, 4.521, 11.761], [1.191, 6.502, 10.47], [9.919, 5.189, 6.37], [6.772, 0.161, 9.654], [10.311, 6.394, 12.797], [6.574, 5.019, 8.278], [10.076, 2.051, 8.876], [5.82, 3.424, 5.955], [1.633, 2.586, 10.247], [9.19, 1.413, 12.43], [3.869, 3.101, 12.498], [1.247, 6.403, 12.096], [6.456, 7.503, 5.597], [4.218, 1.763, 10.32], [9.641, 7.299, 15.599], [7.07, 8.876, 7.811], [2.114, 7.68, 12.568], [6.393, 4.67, 11.445], [6.543, 4.963, 9.867], [3.601, 1.761, 16.262], [4.959, 2.094, 11.771], [8.074, 9.907, 10.305], [3.097, 2.569, 7.987], [2.08, 8.963, 5.791], [1.762, 10.338, 6.622], [2.645, 7.499, 6.273], [8.332, 1.097, 7.271], [2.472, 10.2, 8.065], [7.482, 9.965, 5.451], [10.321, 6.966, 8.321], [2.66, 8.885, 10.336], [4.007, 6.961, 5.583], [0.475, 5.758, 9.256], [4.676, 8.595, 12.158], [2.395, 1.121, 5.867], [9.304, 10.05, 9.213], [3.525, 4.255, 10.141], [0.201, 0.15, 6.951], [9.241, 6.435, 7.2], [7.943, 5.784, 7.891], [0.055, 2.947, 10.112], [3.154, 8.936, 8.799], [8.45, 0.28, 11.597], [3.112, 2.756, 9.596], [5.884, 4.93, 5.299], [5.583, 4.169, 21.685], [5.586, 7.67, 21.678], [8.111, 0.676, 21.879], [7.788, 7.665, 19.436], [8.108, 7.674, 21.876], [4.327, 0.669, 23.262], [2.812, 0.264, 19.14], [9.576, 4.172, 23.274], [2.857, 7.666, 21.869], [7.228, 2.479, 20.105], [10.218, 0.436, 18.317], [0.336, 0.682, 21.681], [9.45, 8.426, 18.616], [6.612, 8.164, 17.748], [4.328, 4.167, 23.268], [5.742, 2.533, 18.696], [9.194, 1.213, 15.154], [5.617, 2.421, 23.642], [6.955, 3.959, 18.021], [0.332, 4.17, 21.691], [9.577, 7.673, 23.263], [4.73, 9.954, 13.963], [8.454, 4.47, 19.489], [3.177, 2.415, 23.697], [3.471, 3.219, 15.65], [7.0, 5.876, 20.01], [0.368, 9.424, 23.625], [7.176, 0.897, 18.157], [1.745, 9.42, 22.158], [0.335, 7.668, 21.68], [2.861, 0.672, 21.872], [3.178, 9.417, 23.683], [9.613, 2.737, 19.28], [8.583, 0.86, 19.554], [2.41, 4.082, 19.521], [5.096, 1.6, 16.906], [8.427, 5.928, 23.696], [9.58, 0.673, 23.265], [5.588, 0.68, 21.683], [1.741, 2.42, 22.171], [8.786, 9.975, 15.798], [5.616, 9.42, 23.63], [1.928, 2.204, 19.915], [6.993, 5.922, 22.167], [0.351, 2.197, 17.643], [8.108, 4.173, 21.888], [1.361, 9.18, 15.627], [3.178, 5.922, 23.694], [0.549, 7.513, 19.56], [6.995, 9.424, 22.166], [2.07, 5.971, 15.644], [5.878, 9.744, 15.696], [5.681, 10.047, 17.674], [9.24, 5.111, 17.665], [4.326, 7.667, 23.257], [1.74, 5.917, 22.17], [8.43, 9.423, 23.694], [0.231, 5.796, 16.397], [0.367, 5.924, 23.642], [6.993, 2.423, 22.173], [9.55, 4.799, 15.013], [9.054, 2.534, 16.633], [7.458, 9.546, 20.062], [2.48, 1.452, 17.471], [4.122, 3.884, 18.594], [1.087, 7.34, 17.607], [1.697, 9.275, 19.959], [3.462, 0.646, 15.078], [8.429, 2.422, 23.701], [5.616, 5.921, 23.634], [0.369, 2.419, 23.644], [2.857, 4.168, 21.885], [2.812, 7.893, 16.297], [4.699, 0.754, 19.276], [7.063, 5.784, 15.416], [7.028, 7.81, 13.831], [10.13, 4.518, 9.925], [1.448, 4.173, 17.725], [1.532, 0.151, 14.369], [5.366, 0.854, 12.683], [1.82, 5.934, 20.018], [8.239, 2.028, 13.596], [8.67, 6.342, 13.992], [3.367, 4.854, 16.642], [0.633, 1.454, 15.713], [6.4, 7.52, 11.994], [4.463, 6.519, 16.756], [10.139, 8.979, 16.74], [4.193, 8.138, 14.802], [5.956, 7.474, 15.776], [8.016, 4.264, 16.344], [9.448, 6.253, 19.902], [3.687, 9.425, 17.753]]}, "structure_after_r2SCAN": {"cell_angstrom": [10.5, 10.5, 29.0], "elements": "Si Si O O O O O Si O O Si O O O Si O O O Si O O Si Si O O O O Si O O O O Si O Si O Si O Si O O O O O Si O Si Si Si O O Si Si O O O O O O Si O O O O O Si O Si Si O Si O O O O Hf O Hf Hf Hf O O O O O O Hf Hf Hf O O O Hf Hf Hf O O O O O Hf O O O O Hf Hf O O Hf O Hf O O O Hf Hf O O O Hf Hf O O Hf O Hf Hf O Hf O Hf O O O O O O O O O O O O Sc O O O O O Sc O O O Zr Sc O Sc O Sc O Zr Sc O O", "tags": "000111010100000011001001000110110001111011011111100000000101101100010110222122122112112112122112112122221111222212121212121111222122111111112222111111111111111111111", "positions_angstrom": [[7.484, 8.54, 6.263], [7.099, 0.85, 6.251], [1.597, 6.34, 5.92], [2.914, 10.081, 12.818], [5.001, 5.408, 11.919], [10.392, 0.664, 13.31], [4.735, 9.194, 8.929], [3.128, 8.782, 11.872], [6.748, 2.186, 5.385], [7.682, 8.424, 10.758], [2.865, 2.581, 6.388], [6.34, 3.605, 7.496], [8.898, 7.745, 6.31], [1.711, 3.65, 5.951], [1.023, 4.974, 6.562], [5.766, 0.5, 7.151], [2.268, 5.101, 12.372], [7.492, 5.569, 12.246], [5.43, 6.338, 6.026], [4.28, 2.982, 5.748], [6.323, 3.061, 11.564], [6.027, 9.98, 8.402], [9.657, 0.68, 8.082], [9.845, 2.545, 11.475], [5.428, 6.012, 7.642], [2.886, 7.628, 7.877], [1.308, 4.886, 8.164], [3.613, 4.5, 11.748], [1.262, 6.49, 10.434], [9.919, 5.189, 6.37], [6.793, 0.159, 9.641], [10.376, 6.436, 12.728], [6.574, 5.019, 8.278], [10.076, 2.051, 8.876], [5.82, 3.424, 5.955], [1.649, 2.601, 10.238], [9.227, 1.395, 12.402], [3.914, 3.074, 12.466], [1.325, 6.402, 12.06], [6.456, 7.503, 5.597], [4.242, 1.759, 10.285], [9.743, 7.314, 15.531], [7.07, 8.876, 7.811], [2.204, 7.657, 12.552], [6.435, 4.657, 11.439], [6.539, 4.978, 9.862], [3.715, 1.765, 16.181], [5.005, 2.078, 11.728], [8.103, 9.895, 10.275], [3.097, 2.569, 7.987], [2.08, 8.963, 5.791], [1.762, 10.338, 6.622], [2.645, 7.499, 6.273], [8.332, 1.097, 7.271], [2.472, 10.2, 8.065], [7.482, 9.965, 5.451], [10.321, 6.966, 8.321], [2.662, 8.883, 10.329], [4.007, 6.961, 5.583], [0.483, 5.762, 9.254], [4.738, 8.573, 12.096], [2.395, 1.121, 5.867], [9.326, 10.028, 9.182], [3.559, 4.255, 10.123], [0.201, 0.15, 6.951], [9.241, 6.435, 7.2], [7.943, 5.784, 7.891], [0.069, 2.953, 10.104], [3.154, 8.936, 8.799], [8.5, 0.264, 11.559], [3.129, 2.76, 9.59], [5.884, 4.93, 5.299], [5.65, 4.157, 21.573], [5.652, 7.658, 21.566], [8.178, 0.664, 21.767], [7.876, 7.656, 19.344], [8.175, 7.662, 21.764], [4.393, 0.658, 23.15], [2.927, 0.271, 19.054], [9.643, 4.16, 23.162], [2.923, 7.654, 21.757], [7.313, 2.468, 20.002], [10.338, 0.443, 18.248], [0.403, 0.67, 21.569], [9.544, 8.433, 18.552], [6.707, 8.153, 17.663], [4.395, 4.156, 23.156], [5.852, 2.541, 18.585], [9.292, 1.219, 15.111], [5.683, 2.41, 23.53], [7.073, 3.959, 17.917], [0.399, 4.158, 21.579], [9.644, 7.661, 23.151], [4.828, 9.948, 13.924], [8.56, 4.468, 19.394], [3.244, 2.404, 23.585], [3.588, 3.219, 15.557], [7.09, 5.865, 19.898], [0.435, 9.412, 23.513], [7.297, 0.919, 18.039], [1.812, 9.408, 22.046], [0.401, 7.656, 21.568], [2.927, 0.661, 21.76], [3.245, 9.406, 23.571], [9.694, 2.731, 19.193], [8.675, 0.86, 19.459], [2.533, 4.088, 19.429], [5.214, 1.602, 16.806], [8.494, 5.916, 23.584], [9.647, 0.662, 23.154], [5.654, 0.668, 21.571], [1.808, 2.408, 22.059], [8.887, 9.99, 15.768], [5.683, 9.409, 23.518], [2.017, 2.215, 19.801], [7.06, 5.91, 22.055], [0.463, 2.208, 17.578], [8.175, 4.161, 21.776], [1.468, 9.196, 15.558], [3.245, 5.911, 23.582], [0.652, 7.51, 19.466], [7.062, 9.412, 22.054], [2.177, 5.984, 15.565], [5.973, 9.736, 15.641], [5.804, 10.047, 17.619], [9.353, 5.113, 17.574], [4.392, 7.655, 23.145], [1.807, 5.905, 22.058], [8.496, 9.411, 23.582], [0.334, 5.794, 16.303], [0.434, 5.912, 23.53], [7.059, 2.412, 22.061], [9.651, 4.825, 14.922], [9.175, 2.561, 16.564], [7.503, 9.546, 19.939], [2.599, 1.459, 17.388], [4.229, 3.89, 18.486], [1.184, 7.346, 17.515], [1.799, 9.265, 19.854], [3.559, 0.641, 15.013], [8.496, 2.41, 23.589], [5.683, 5.909, 23.522], [0.435, 2.408, 23.533], [2.924, 4.157, 21.773], [2.903, 7.901, 16.235], [4.806, 0.789, 19.181], [7.172, 5.813, 15.345], [7.104, 7.831, 13.747], [10.137, 4.526, 9.924], [1.557, 4.18, 17.634], [1.62, 0.177, 14.308], [5.437, 0.83, 12.609], [1.897, 5.921, 19.916], [8.28, 1.997, 13.573], [8.758, 6.387, 13.936], [3.468, 4.848, 16.553], [0.733, 1.465, 15.646], [6.452, 7.493, 11.936], [4.558, 6.523, 16.691], [10.249, 8.98, 16.676], [4.288, 8.138, 14.73], [6.042, 7.478, 15.716], [8.119, 4.272, 16.251], [9.541, 6.244, 19.806], [3.801, 9.436, 17.677]]}, "run_times": ["melt and quench of 2 cells with the learned potential PET-MAD, 64 runs (165 atoms): 1,986 to 4,777 s each on 4 vCPUs (AMD EPYC, Intel Xeon).", "r²SCAN relaxation, 128 runs (165 atoms): 116 to 967 s each on 16 vCPUs (AMD EPYC, Intel Xeon).", "HSE06 single point, 4 runs (165 atoms): 430 to 681 s each on 16 vCPUs (AMD EPYC)."]}